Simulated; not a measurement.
{"formula": "Cu6AlO8Cl", "space_group": "R-3m", "property": "band gap", "method": {"name": "HSE06, without phonons or spin–orbit coupling", "program": "dft", "known_error": "In our tests HSE06 and r²SCAN disagreed on which magnets are half-metals, as on Co₂MnSi and Co₂FeSi, and we have no test of one spin's gap against measurement."}, "notes": ["HSE06 exaggerates a metal's splitting of the spins, and can make a half-metal of one that really has no such gap, or no moments.", "The calculation keeps the crystal's symmetry, so it could miss a gap that needs orbitals or charges to order, or atoms to pair.", "The remaining notes are on the crystal's structure and ground state.", "Without a U, r²SCAN can turn an insulating oxide or halide with moments into a metal.", "r²SCAN can give a metal moments that are too large, or that the real one lacks, and can choose the wrong order."], "caution": "The crystal's structure or ground state is in some doubt; see the notes after the results.", "values": {"band_gap_eV": 0.0, "gap_of_one_spin_eV": 2.99, "sizes_of_the_largest_moments_within_atomic_spheres_μB": {"Cu": 0.7, "O": 0.12}}, "structure": {"cell": {"a": 6.163, "c": 16.261}, "sites": [["Cu", "9d", 0.5, 0, 0.5], ["Cu", "9e", 0.5, 0, 0], ["Al", "3a", 0, 0, 0], ["Cl", "3b", 0, 0, 0.5], ["O", "6c", 0, 0, 0.153], ["O", "18h", 0.1618, 0.8382, 0.7177]], "relaxed_in": "r²SCAN", "starting_structure": "a calculated one, made by putting other elements into a structure from the Materials Project or the Crystallography Open Database and relaxing it with the learned potential PET-OMat"}, "ground_state": {"method": "r²SCAN", "program": "dft", "energy_above_hull_meV_per_atom": 27, "band_gap_eV": 0.0, "magnetic_order": "ferromagnetic", "kind_of_order_is_decided_in_this_method": false}, "notes_on_the_results": {"notes": ["The bands touch, cross or nearly do, so any gap is under 0.05 eV.", "The band edges aren't followed once the gap has closed, so how far the bands overlap or have crossed is unknown.", "It is a half-metal in HSE06: the minority spin has a gap of 2.99 eV, with the Fermi level about 1.7 eV above the gap's lower edge.", "In r²SCAN it isn't a half-metal.", "The remaining notes are on the crystal's structure and ground state.", "The crystal's relaxation began in space group Fm-3m with 16 atoms in the primitive cell, and didn't keep that symmetry.", "The magnetic order is undecided, since the lowest states are too close to rank with confidence."]}, "run_times": {"this_property": ["HSE06 single point with band energies, 2 runs (16 atoms, 108 k-points, bands at 8 k-points, spin-polarised): 2.4 to 3.0 min each on 16 vCPUs (AMD EPYC).", "PBEsol+U single point, 2 runs (16 atoms, 16 k-points, spin-polarised): 5 s each on 4 vCPUs (AMD EPYC).", "PBEsol+U search for the lowest filling of the orbitals (16 atoms, 16 k-points, spin-polarised, light settings): 66 s on 4 vCPUs (AMD EPYC).", "Together these used 92 vCPU-minutes."]}}